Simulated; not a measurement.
{"formula": "C7H17EuO11", "space_group": "P-1", "property": "orbital make-up of the electronic states", "method": {"name": "r²SCAN+rVV10, with Löwdin's projections of the states", "program": "our DFT code", "known_error": "In our tests on 61 crystals, our DFT code and VASP agreed within 0.05 eV on a centre and 1 point on a share nine times in ten, but another choice of orbitals often changes a share by 10 to 60% of itself, and typically moves a centre by 0.1 eV, or by 0.3 for an early metal's d and 0.7 for a metal's p."}, "notes": ["Our DFT code projects the states on free atoms' orbitals, made orthogonal by Löwdin's method, and our own script averages over energy, so counts and shares are approximate.", "A shell's centre is the mean energy of the middle 80% of its filled states, over all its element's atoms, and its marks are the means around their 10% and 90% points. Its count includes its share of the bonds, so a formally empty shell has one too.", "What a shell has below the lowest energy that is counted, as in the 2s bands of N, O and F, is left out, so its count can be short.", "Energies are from the valence-band top, and states are counted down to −12 eV. A shell may have gaps between its marks, so its centre is a mean and needn't be a level. Weight in a distant band can pull a mark far out, and the centre too.", "The shares of the highest filled and the lowest empty state are means over any states that are degenerate with them. Those within 0.3 eV can differ, since a flatter band nearby can outweigh that state.", "The rest of the states lies in shells that aren't named, such as most elements' outer s, or in no orbital, as between the atoms. Most metals' empty p shells aren't projected on, so their neighbours' counts and shares take in part of that weight.", "The d shell of Eu is wide enough to take in part of the neighbours' states, so its weight in the filled states can be too high.", "These states are calculated without spin–orbit coupling, which would split Eu 4f.", "The remaining notes are on the crystal's structure and ground state.", "r²SCAN puts Eu's filled 4f levels too high, which narrows the gap of a compound of divalent Eu or closes it, and its volume can be 5% too small. It also binds trivalent Eu too weakly, by about 0.6 eV for each Eu atom beyond its usual error, in our test against measurement.", "Beside the open 4f shell of trivalent Ce, Eu or Yb, the gap in r²SCAN+rVV10 usually opens at the 4f levels, and was 4 to 8 times too narrow in our tests on five oxides.", "r²SCAN+rVV10 can choose the wrong magnetic order, or give one to a crystal that really has none."], "caution": "The crystal's structure or ground state is in some doubt; see the notes after the results.", "values": {"filled_shells": {"Eu 5d": {"electrons_per_atom": 1.2, "centre_eV": -3.84, "lower_mark_eV": -7.3, "upper_mark_eV": -0.8}, "Eu 4f": {"electrons_per_atom": 6.2, "centre_eV": -0.73, "lower_mark_eV": -1.5, "upper_mark_eV": -0.1}, "H 1s": {"electrons_per_atom": 0.5, "centre_eV": -5.37, "lower_mark_eV": -7.8, "upper_mark_eV": -2.1}, "C 2p": {"electrons_per_atom": 2.4, "centre_eV": -4.52, "lower_mark_eV": -7.6, "upper_mark_eV": -1.6}, "O 2p": {"electrons_per_atom": 4.8, "centre_eV": -3.23, "lower_mark_eV": -7.2, "upper_mark_eV": -0.6}}, "shares_within_0.3_eV_of_the_valence_band_top_percent": {"O 2p": 48, "Eu 4f": 41, "C 2p": 7, "H 1s": 1, "Eu 5d": 1, "the rest": 2}, "shares_within_0.3_eV_of_the_conduction_band_bottom_percent": {"Eu 4f": 86, "O 2p": 11, "C 2p": 1, "the rest": 1}, "shares_of_the_highest_filled_state_percent": {"Eu 4f": 53, "O 2p": 34, "C 2p": 8, "Eu 5d": 1, "H 1s": 1, "the rest": 2}, "shares_of_the_lowest_empty_state_percent": {"Eu 4f": 89, "O 2p": 8, "C 2p": 1, "the rest": 1}, "other_spins_edge_below_the_valence_band_top_eV": 0.15, "other_spins_edge_above_the_conduction_band_bottom_eV": 3.86, "top_and_bottom_have_opposite_spins": false}, "structure": {"cell": {"a": 8.046, "b": 8.876, "c": 9.813, "alpha": 86.13, "beta": 72.54, "gamma": 67.62}, "sites": [["Eu", "2i", 0.0689, 0.2869, 0.0979], ["H", "2i", 0.0816, 0.5178, 0.619], ["H", "2i", 0.0936, 0.3444, 0.4095], ["H", "2i", 0.0681, 0.795, 0.448], ["H", "2i", 0.1533, 0.955, 0.4098], ["H", "2i", 0.2046, 0.9333, 0.9886], ["H", "2i", 0.2107, 0.2233, 0.587], ["H", "2i", 0.224, 0.5444, 0.2838], ["H", "2i", 0.244, 0.0401, 0.8597], ["H", "2i", 0.3451, 0.2954, 0.4716], ["H", "2i", 0.3379, 0.8314, 0.1645], ["H", "2i", 0.3564, 0.8523, 0.6766], ["H", "2i", 0.3836, 0.6708, 0.709], ["H", "2i", 0.413, 0.5271, 0.1318], ["H", "2i", 0.4089, 0.2239, 0.2237], ["H", "2i", 0.4329, 0.6107, 0.4052], ["H", "2i", 0.4824, 0.1002, 0.0984], ["H", "2i", 0.4647, 0.7981, 0.3711], ["C", "2i", 0.039, 0.0302, 0.7], ["C", "2i", 0.1171, 0.8679, 0.363], ["C", "2i", 0.1509, 0.6539, 0.1011], ["C", "2i", 0.2757, 0.6134, 0.1961], ["C", "2i", 0.298, 0.7581, 0.2529], ["C", "2i", 0.3547, 0.3865, 0.7912], ["C", "2i", 0.4579, 0.6946, 0.3219], ["O", "2i", 0.0119, 0.3726, 0.3469], ["O", "2i", 0.0185, 0.9117, 0.77], ["O", "2i", 0.0738, 0.5568, 0.0896], ["O", "2i", 0.1248, 0.7798, 0.0298], ["O", "2i", 0.1853, 0.0626, 0.6791], ["O", "2i", 0.2153, 0.3206, 0.5324], ["O", "2i", 0.2576, 0.0176, 0.9556], ["O", "2i", 0.263, 0.5381, 0.7878], ["O", "2i", 0.306, 0.2949, 0.8841], ["O", "2i", 0.3647, 0.1774, 0.1604], ["O", "2i", 0.4528, 0.7433, 0.6746]], "relaxed_in": "r²SCAN+rVV10", "starting_structure": "a measured one from the Crystallography Open Database"}, "ground_state": {"method": "r²SCAN+rVV10", "program": "our DFT code", "energy_above_hull_meV_per_atom": 60, "magnetic_order": "ferromagnetic", "kind_of_order_is_decided_in_this_method": false}, "notes_on_the_results": {"notes": ["The remaining notes are on the crystal's structure and ground state.", "Its Eu has a moment of about 6 μB, which marks it as trivalent, or nearly so. The real trivalent ion has no moment in its ground state, since its orbital moment, which is left out here, cancels its spin. r²SCAN+rVV10 also puts its one empty majority-spin 4f level at or just above the Fermi level, which closes any real gap or makes it far too narrow.", "The magnetic order is undecided, since the lowest states are too close to rank with confidence."]}, "run_times": {"this_property": ["Our DFT code, r²SCAN+rVV10 single point with density of states (72 atoms, 48 k-points, 336-point k-mesh for the density of states, spin-polarised): 8.9 min on 16 vCPUs (AMD EPYC)."]}}